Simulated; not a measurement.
{"formula": "MnCoRhAl", "space_group": "F-43m", "property": "optical response and colour of a metal", "method": {"name": "r²SCAN", "program": "dft", "known_error": "In our tests on 21 metals, its reflectance near 633 nm missed the measured one by 4 percentage points in the median, but by 19 to 28 in copper, TiN and AuAl₂, and in an earlier test by 38 in VN."}, "notes": ["The spectrum is that of independent particles, without local fields or spin–orbit coupling. The free electrons' damping isn't calculated, but taken as 0.1 eV. The transitions between bands are smeared by 0.1 eV, and their lifetimes, which would smooth peaks and dips, are left out.", "A reflectance is a flat surface's at normal incidence, and the colour is that of its mirror reflection in daylight. They and ε are means over polarisations. The film is free-standing and has that mean ε, and the sunlight is AM1.5G. The sphere is far smaller than the wavelength, and a value for a range is a mean over photon energy. The dip is the lowest clear local minimum from 390 to 750 nm, and its place is only rough.", "These are the figures of the magnetic order that is given, and can change much with that order. The plasma energy and colour can be far off if the moments are false. Its magnetic order, with its orbitals, has less symmetry than the structure, and so adds to any difference between polarisations. Domains, or warmth, would average that part out.", "The lowest plasmon is taken as the first energy at which ε₁ rises through zero with an ε₂ under 2, or under 5 if that zero is sharp. The strongest peak of energy loss can lie far higher. Over 8 eV ε₁ often grazes zero, so the plasmon can be many eV wide, and another zero could have counted. Its energy hasn't been tested against measurement.", "The remaining notes are on the crystal's structure and ground state.", "r²SCAN puts the magnetic metals Cr, Fe and Co too low in energy beside many of their compounds, so one that has been made can seem unstable, most of all where that element is among its competing phases.", "r²SCAN can give a metal moments that are too large, or that the real one lacks, and can choose the wrong order."], "caution": "The crystal's structure or ground state is in some doubt; see the notes after the results.", "values": {"unscreened_plasma_energy_of_free_electrons_eV": 3.84, "polarisation_of_plasmon_and_onset": "in the direction in which the crystal conducts best", "lowest_plasmon_eV": 16.79, "interband_onset_eV": null, "reflectance_percent": {"450 nm": 52, "550 nm": 55, "633 nm": 55, "650 nm": 54}, "permittivity_at_633_nm": {"ε1": 8.3, "ε2": 28}, "dip_in_reflectance": {"wavelength_nm": 410, "reflectance_percent": 47}, "interband_ε2": {"0.5 eV": 27, "0.75 eV": 24, "1 eV": 26, "1.25 eV": 20, "1.5 eV": 18, "2 eV": 28, "3 eV": 15, "5 eV": 7.0}, "colour_CIELAB": {"L*": 79, "a*": -1, "b*": 3, "C*": 3}, "sunlight_absorbed_by_an_opaque_piece_percent": 45, "daylight_through_a_10_nm_film_percent": 18, "width_of_hyperbolic_range_eV": null, "absorption_of_a_small_sphere_in_water_um2_per_um3": {"400 to 700 nm": 12, "700 to 1350 nm": 4.8}, "mean_interband_ε2_from_800_to_2500_nm": 22}, "structure": {"cell": {"a": 5.913}, "sites": [["Mn", "4a", 0, 0, 0], ["Co", "4c", 0.25, 0.25, 0.25], ["Rh", "4d", 0.75, 0.75, 0.75], ["Al", "4b", 0.5, 0.5, 0.5]], "relaxed_in": "r²SCAN", "starting_structure": "a calculated one from the Open Quantum Materials Database"}, "ground_state": {"method": "r²SCAN", "program": "dft", "energy_above_hull_meV_per_atom": 104, "magnetic_order": "antiferromagnetic", "kind_of_order_is_decided_in_this_method": false}, "notes_on_the_results": {"notes": ["The free electrons' plasma energy is 3.84 eV (4.5 at 35° from a, 4.5 at 45° from b and 1.7 at 55° from c). The plasmon is given for light polarised in the direction in which the crystal conducts best. That polarisation's ε₁ first rises through zero at 1.29 eV, but with an ε₂ of 18 that is too damped to count as a plasmon. The lowest zero that is sharp, or has little loss, is the plasmon at 16.79 eV.", "Up to 8 eV, the mean ε₂ of the transitions between bands has local peaks of 28 at 0.5 eV and 28 at 2.0 eV. For light polarised in the direction in which the crystal conducts best, the ε₂ of the transitions between bands is already over 1 at 0.3 eV, the lowest energy that is looked at, so no onset is given. A clear window, in which it stays under 1 just above the plasmon, is looked for only where the plasmon lies under 5 eV.", "At 633 nm, depending on the polarisation, the reflectance runs from 53 to 60%, a contrast of 7 points.", "The absorption of a small sphere of it in water has no strong, clear peak between 0.5 and 5 eV, but rises to 71 μm² per μm³ by 5 eV. The sphere's plasmon needs ε₁ near −3.5 and a small ε₂.", "From 0.31 eV to 0.43 eV the crystal is hyperbolic: ε₁ is negative for one polarisation and positive for another, and in both larger in size than ε₂. The loss matters least at 0.33 eV, where ε is −115 + 87i at 45° from a and 15 + 11i at 55° from c. Its lower end is set by the positive ε₁, and just beyond it ε is 9.9 + 12i at 55° from a. Its upper end is set by the negative ε₁, and just beyond it ε is −64 + 64i at 45° from b.", "The order of its spins splits polarisations that the structure makes alike, so its contrast between polarisations and any hyperbolic range may owe something to that order, and aren't given as values.", "The remaining notes are on the crystal's structure and ground state.", "The magnetic order is undecided, since the lowest states are too close to rank with confidence.", "In its magnetic order, a distortion strains the crystal by up to 0.4% and shifts atoms by up to 0.03 Å, which is averaged out in the structure that is given."]}, "run_times": {"this_property": ["r²SCAN single point with independent-particle optics (8 atoms, 2,048 k-points, 117 bands, k·p interpolation between the k-points, spin-polarised): 2.1 min on 16 vCPUs (AMD EPYC)."]}}